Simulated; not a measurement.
{"property": "binding of a point defect to a dislocation", "host": "SiC", "host_structure": "zinc-blende", "dislocation": "30° Shockley partial", "burgers_vector": "1/6⟨112⟩, 1.78 Å long", "line": "⟨110⟩", "glide_plane": "{111}", "core": "Si core", "form": "glide set, with its core atoms paired along the line", "defect": "Fe in place of Si", "series": ["Substitutes for Si, and its vacancy, at the 30° Shockley partial (Si core) in 3C-SiC, by defect", "Fe in place of Si at the dislocations of 3C-SiC, by dislocation"], "definition": "The defect's energy in the perfect crystal less that at its best place found at the core, each over the same cell without it, so that a positive value means attraction. The defect is defined by the atoms added and removed, and may take any shape. The main value has the Fermi level at the middle of each method's own gap, and on each side the charge that HSE06 makes stable there, among those found. The cores' own bands keep their filling.", "cell": "A periodic cell of 576 atoms, 12.3 Å long along the line, has two straight dislocations of opposite sign, joined by a ribbon of intrinsic stacking fault. Each lies 15 Å from the nearest other, and the cell was strained to cancel its mean stress, except along the line. The two cores are chemically unlike. One dislocation takes the defect.", "method": "Plane-wave PAW DFT in our DFT code, at 0 K, with no vibrations or spin–orbit coupling. Every run has a cutoff of 330 eV (the middle of its fade, and below the program's default for many elements) and Gaussian smearing of 0.01 eV. r²SCAN relaxed the structures, at its own lattice. The values in HSE06 and a dielectric-dependent r²SCAN hybrid (15.3% exact exchange, which is 1/ε∞ in r²SCAN) are single points on those. Each supercell's energy follows our DFT code's search for lower electronic states, magnetic ones included. The reference is a perfect supercell of 576 atoms with the same length along the line. Forces are under 0.02 eV/Å, at the k-point (¼, ¼, ¼). Charged cells have Kumagai and Oba's correction, with r²SCAN's static permittivity (a mean of 9.8), and the two cells are aligned by the potential at the atoms farthest from the cores. A charge counts only where our own test finds its carriers bound to the defect, and not spread through the cell or along a core. A carrier that only a hybrid's own relaxation would trap is missed.", "search": "At the core the learned potential PET-OMat made 62 relaxations, from unlike sites and from random leaps. At each charge of the main search another learned potential relaxed 41 starts. DFT relaxed 14 structures: the lowest of those and some sites picked for their strain or bonding, and at other charges its own lowest and some with a bond opened. The perfect crystal was searched likewise, with 5 in DFT.", "known_errors": "This kind of calculation missed its small check against measurements. In Si, r²SCAN binds neutral O 44% and neutral B 90% more strongly than measured, and neutral Au 53% more weakly, though measurements average over sites. A weaker check of sites, mostly against images of nitride alloys, passed with 9 of 10: in eight cases in GaN, AlN and diamond (four from one experiment) r²SCAN puts the solute on the observed side of the core, as its size alone would, and in GaN it picks the dislocation that gathers more Al, but not the one that gathers more Mg. Binding energies in other hosts, and the charge levels, are unchecked. In 15 repeats, a cell with 1.8 times the atoms changed r²SCAN's binding by 0.025 eV (3%) on average, and by up to 0.08 eV (20%) for a charged dopant in GaAs. In 5, a longer line changed it by 0.016 eV (1%) on average. In 29 random cases, two searches from different seeds, one twice as wide and neither with exchanges of atoms, gave main values within 0.05 eV in 25. For a vacancy and an interstitial in SiC they differed by 0.6 and 0.7 eV (19 and 66%). In 6 cases the energy at some charge differed by over 0.1 eV, so the other charges and the levels are less sure. On 67 bindings in 14 semiconductors, r²SCAN in VASP differed by 0.024 eV (2%) on average, and at most by 0.18 eV (43%), for Cu in InP. That leaves out five in which VASP ended in another spin state, and those in which it gave no value. In 58 tests of r²SCAN, PBEsol and RPBE on small cells, these settings gave forces within 0.5% of those at 600 eV with the default cores.", "charge": {"at_the_core": 0, "in_the_perfect_crystal": -1}, "binding_energy_eV": {"r²SCAN": 1.53, "HSE06": 1.57, "dielectric-dependent r²SCAN hybrid": 1.51}, "by_charge": {"+2": {"r²SCAN at the core": "3 C at 1.83–1.87 Å, 2.0 μB, but not stable while the clean core is neutral, so the core itself may hold these carriers", "r²SCAN in the perfect crystal": "4 C at 1.88–1.89 Å, 2.0 μB"}, "+1": {"r²SCAN at the core": "3 C at 1.87–1.90 Å, 3.0 μB", "r²SCAN in the perfect crystal": "4 C at 1.88–1.89 Å, 1.0 μB", "binding_eV": {"r²SCAN": 1.64, "HSE06": 2.1}}, "0": {"r²SCAN at the core": "3 C at 1.90–1.96 Å, 4.0 μB", "r²SCAN in the perfect crystal": "4 C at 1.97 Å, 4.0 μB", "binding_eV": {"HSE06": 1.72}}, "−1": {"r²SCAN at the core": "3 C + 1 Si at 1.92–2.44 Å, 3.0 μB", "r²SCAN in the perfect crystal": "4 C at 2.00 Å, 5.0 μB", "binding_eV": {"r²SCAN": 0.67, "HSE06": 0.53}}, "−2": {"r²SCAN at the core": "leaves electrons in a band", "r²SCAN in the perfect crystal": "leaves electrons in a band"}}, "charge_levels": {"about": "Transitions between the charges that count, in eV above the perfect crystal's valence edge, so with no shallow, hydrogen-like ones. HSE06 has only the charges that r²SCAN makes stable in or near its gap, at the core or in the crystal. The core's are given only within the window in which the clean core stays neutral, as judged by the clean array's bands and by opening a bond to trap two carriers.", "HSE06": {"crystal's_gap": 2.23, "in_the_perfect_crystal": {"+2/+1": 0.12, "+1/0": 0.57, "0/−1": 0.97}, "window": [0.77, 2.23], "at_the_core": {"+1/0": 0.95, "0/−1": 2.16}, "binding_eV_with_the_Fermi_level_at_the_window's_ends": [1.9, 0.53]}}, "by_place": {"about": "r²SCAN's binding at each unlike place that it relaxed, with the charge 0 there and in the perfect crystal.", "columns": ["x from the core's middle (Å)", "y", "the clean site's volume (% over the crystal's)", "nearest atoms", "binding (eV)"], "rows": [[0.1, 0.6, 11.9, "3 C at 1.90–1.96 Å"], [0.1, 0.6, 11.1, "3 C at 1.91–1.96 Å"], [2.5, 0.4, -2.1, "4 C at 2.01–2.07 Å"], [-0.7, 2.9, -4.6, "4 C at 1.96–1.99 Å"], [-7.9, 7.9, 0.1, "4 C at 1.96–1.97 Å", 0.02, "between the dislocations"]]}, "structures_in_r²SCAN": {"about": "Of the main states. Atoms are given in Å from the guest, with z along the line, and at the core y normal to {111}. The crystal's nearest neighbours are 1.89 Å apart. A Löwdin charge depends on its basis, and suits only a comparison of the two places.", "clean_core": {"period_ang": 6.16, "in_6.16_ang_of_line": {"rings_of_3_4_5_or_7_atoms": {"5": 3}, "atoms_without_their_four_usual_neighbours": {"Si bonded to 3 C and 1 Si": 2}}, "shortest_and_longest_bonds_ang": {"Si–C": [1.84, 2.0], "Si–Si": [2.37, 2.37]}, "least_and_greatest_bond_angle_deg": [91, 124]}, "at_the_core": {"ang_from_the_core's_middle": 0.6, "side": "the extra half-plane's (compressed)", "clean_site's_Voronoi_volume_percent_over_the_crystal's": 11.9, "clean_site's_neighbours": {"C": 3, "Si": 1}, "electron's_potential_energy_at_the_clean_site_over_the_far_atoms'_eV": 0.42, "nearest_atoms": "3 C at 1.90–1.96 Å", "ang_off_its_site": 0.14, "host_atoms_that_moved_over_0.3_bonds": 0, "Lowdin_charge_e": 1.16, "moment_added_to_the_cell_muB": 4.0, "guest's_Hirshfeld_moment_muB": 3.2, "atoms": ["Fe 0.00 0.00 0.00", "C -1.70 -0.84 0.16", "C 0.02 1.92 -0.18", "C 1.69 -0.83 -0.57", "Si -0.04 0.02 2.56", "Si 2.54 -0.17 0.99", "Si -2.46 -0.14 -1.46", "Si -0.87 2.44 1.36", "Si 1.78 2.40 -0.33", "Si -2.56 -0.16 1.63", "Si -1.41 -2.67 0.36", "Si -0.85 2.42 -1.71", "C 1.60 -0.80 2.52", "Si 1.42 -2.67 -0.82", "Si 2.55 -0.17 -2.04", "C 2.64 1.73 1.18"]}, "in_the_perfect_crystal": {"nearest_atoms": "4 C at 2.00 Å", "ang_off_its_site": 0.0, "host_atoms_that_moved_over_0.3_bonds": 0, "Lowdin_charge_e": 1.36, "moment_added_to_the_cell_muB": 5.0, "guest's_Hirshfeld_moment_muB": 3.64, "charge_correction_eV": 0.09, "atoms": ["Fe 0.00 0.00 0.00", "C 0.94 -0.67 -1.63", "C 0.94 -0.67 1.63", "C -1.89 -0.67 0.00", "C 0.00 2.00 0.00", "Si 0.01 -0.01 3.08", "Si 0.01 -0.01 -3.08", "Si -1.79 -2.51 0.00", "Si -2.67 -0.01 -1.53", "Si -2.67 -0.01 1.53", "Si -0.88 2.52 1.53", "Si -0.88 2.52 -1.53", "Si 1.77 2.52 0.00", "Si 0.90 -2.51 1.55", "Si 0.90 -2.51 -1.55", "Si 2.67 -0.01 -1.55", "Si 2.67 -0.01 1.55"]}}, "run_times": ["r²SCAN relaxation of the host alone in the dipole's cell, with a search for lower electronic states, in our DFT code (576 atoms): 290 s on 16 vCPUs (AMD EPYC).", "a search of a defect's sites and shapes, with the learned potential PET-OMat, 2 runs (576 atoms): 158 to 178 s each on 16 vCPUs (Intel Xeon).", "r²SCAN relaxation of the defect in the dipole's cell, with a search for lower electronic states, in our DFT code, 14 runs (576 atoms): 33 to 57 s each on one H100.", "relaxations with a learned potential, and not DFT, 10 runs (576 atoms): 5 to 13 s each on one shared H100.", "HSE06 single point of the defect in the dipole's cell, with a search for lower electronic states, in our DFT code, 4 runs (576 atoms): 50 to 120 s each on one H100.", "HSE06 single point of the host alone in the dipole's cell, with a search for lower electronic states, in our DFT code (576 atoms): 27 s on one H200.", "r²SCAN relaxation of carriers that the clean core traps, in the dipole's cell, with a search for lower electronic states, in our DFT code, 2 runs (576 atoms): 298 to 303 s each on 16 vCPUs (AMD EPYC).", "HSE06 single point of carriers that the clean core traps, in the dipole's cell, with a search for lower electronic states, in our DFT code (576 atoms): 28 s on one H200.", "dielectric-dependent r²SCAN hybrid single point of the defect in the dipole's cell, with a search for lower electronic states, in our DFT code (576 atoms): 87 s on one H100.", "dielectric-dependent r²SCAN hybrid single point of the host alone in the dipole's cell, with a search for lower electronic states, in our DFT code (576 atoms): 38 s on one H200.", "r²SCAN relaxation of the host alone in the perfect supercell, with a search for lower electronic states, in our DFT code (576 atoms): 245 s on 16 vCPUs (AMD EPYC).", "r²SCAN relaxation of the defect in the perfect supercell, with a search for lower electronic states, in our DFT code, 5 runs (576 atoms): 29 to 78 s each on one H100.", "HSE06 single point of the defect in the perfect supercell, with a search for lower electronic states, in our DFT code, 4 runs (576 atoms): 55 to 153 s each on one H100.", "HSE06 single point of the host alone in the perfect supercell, with a search for lower electronic states, in our DFT code (576 atoms): 29 s on one H200.", "dielectric-dependent r²SCAN hybrid single point of the defect in the perfect supercell, with a search for lower electronic states, in our DFT code (576 atoms): 94 s on one H100.", "dielectric-dependent r²SCAN hybrid single point of the host alone in the perfect supercell, with a search for lower electronic states, in our DFT code (576 atoms): 36 s on one H200."]}